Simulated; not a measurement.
{"formula": "WS2", "space_group": "P6_3/mmc", "property": "vacancy", "of": {"defect": "S vacancy", "charge": 0}, "method": {"name": "r²SCAN+rVV10 supercell, relaxed in a fixed cell", "program": "dft", "known_error": "In 25 pure metals the vacancy's energy was 0.3 eV from the measured one on average and up to 1.1 eV off, and five vacancies other than O's in compounds with a gap were 0.2 to 1.1 eV too low; no alloy or metallic compound was checked, and of magnetic compounds only two oxides, whose O vacancies were 0.3 and 0.9 eV too high."}, "notes": ["It is in a supercell of 72 atoms that repeats every 11.0 Å.", "In the compound the chemical potential of S is at most its element's, and wherever it is lower, the vacancy costs less by as much.", "Only the neutral defect was calculated, though in a crystal with a gap a charged one may cost less.", "The values leave out spin–orbit coupling.", "The remaining notes are on the crystal's structure and ground state.", "The gap in r²SCAN+rVV10 is typically 20 to 30% too narrow, by our tests."], "structure": {"cell": {"a": 3.17, "c": 12.492}, "sites": [["W", "2c", "1/3", "2/3", 0.25], ["S", "4f", "1/3", "2/3", 0.6249]], "relaxed_in": "r²SCAN+rVV10", "starting_structure": "a measured one from the Crystallography Open Database"}, "values": {"formation_energy_with_its_atom_put_in_its_element_eV": 3.25, "the_same_with_no_atom_moved_eV": 3.48, "element_as": "orthorhombic S₈ (space group Fddd)", "change_of_net_moment_muB": 0.0}, "ground_state": {"method": "r²SCAN+rVV10", "program": "dft", "energy_above_hull_meV_per_atom": 0, "magnetic_order": "none"}, "notes_on_the_results": {"notes": ["Relaxing moves the nearest atoms: 3 W by 0.03 Å inwards on average.", "The crystal's gap in r²SCAN+rVV10 is 1.13 eV, and the vacancy leaves 4.0 empty states in it, about 0.8 eV above the valence band. Its filled levels lie in the valence band or near it, so any electrons that it frees have gone there.", "A learned potential (PET-OMat) gave DFT its first guess, and found no other low minimum by pushing the atoms around this vacancy."]}, "run_times": {"this_property": ["The learned potential PET-OMat, relaxations of a supercell with a vacancy (71 atoms, 1 defect position): 44 s on 16 vCPUs (AMD EPYC).", "r²SCAN+rVV10 relaxation in a fixed cell, 2 runs (2×2×2 k-mesh, 4 steps): 76 s (71 atoms) and 3.5 min (72 atoms) on 16 vCPUs.", "r²SCAN+rVV10 single point, 4 runs (71 atoms): from 26 s (2×2×2 k-mesh) to 2.0 min (2×2×2 k-mesh, spin-polarised) on 16 vCPUs (AMD EPYC), summing to 5.7 min.", "r²SCAN+rVV10 single point, 2 runs (6 atoms): 3 s (96 k-points) and 4 s (324 k-points) on 4 vCPUs (AMD EPYC).", "Together these used 3.0 vCPU-hours.", "Its runs, timed or not, include those on the perfect crystal, but not any shared ones behind its element's energy."]}}